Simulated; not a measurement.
{"formula": "AuSbOS", "space_group": "P2_1", "property": "effective masses", "method": {"name": "r²SCAN without spin–orbit coupling or phonons, as the bare bands' conductivity masses, averaged over each edge's carriers at 300 K", "program": "The DFT code and BoltzTraP2 26.3.1", "known_error": "We have no test on bands as narrow as its holes', whose masses depend strongly on the functional, and whose real carriers often hop as small polarons, while in our tests the electrons' masses of 12 semiconductors were 8% off HSE06's."}, "notes": ["A carrier's mass is the harmonic mean over directions.", "The distance to the next band is the least at one k-point, among the states within 0.1 eV of the edge.", "Spin–orbit coupling on its heavy atoms can change the masses markedly.", "Coordinates of k are in the reciprocal axes of the conventional cell.", "The remaining notes are on the crystal's structure and ground state.", "In our tests on compounds of Rh, Ir, Pd, Pt or Au with oxygen or a halogen, the gap in r²SCAN was typically 30 to 50% narrower than HSE06's, which may itself be too wide.", "With spin–orbit coupling a gap in r²SCAN is usually too narrow, so it needn't be nearer the real one than the gap without."], "caution": "The crystal's structure or ground state is in some doubt; see the notes after the results.", "values": {"electron_mass_mₑ": 0.82, "electron_masses_by_direction_mₑ": {"at 6° from the normal to the bc plane": 0.46, "along b": 1.1, "at 6° from c": 1.7}, "electron_density_of_states_mass_mₑ": 1.2, "effective_density_of_conduction_states_at_300_K_per_cm3": 3.5e+19, "conduction_bottom_at": "near k = (0.03, 0, 0.33)", "distance_to_the_next_conduction_band_eV": 0.22, "hole_mass_mₑ": 3.4, "hole_masses_by_direction_mₑ": {"at 4° from a": 1.5, "along b": 6.2, "at 4° from the normal to the ab plane": 14}, "hole_density_of_states_mass_mₑ": 5.3, "effective_density_of_valence_states_at_300_K_per_cm3": 3.1e+20, "valence_top_at": "near k = (0.03, 0, 0.33)", "distance_to_the_next_valence_band_eV": 0.22}, "structure": {"cell": {"a": 6.814, "b": 4.277, "c": 13.51, "beta": 102.5}, "sites": [["Au", "2a", 0.0589, 0, 0.1747], ["Au", "2a", 0.3298, 0.2059, -0.0047], ["Sb", "2a", 0.0282, 0.2358, 0.4083], ["Sb", "2a", 0.4317, 0.3714, 0.7138], ["O", "2a", 0.0142, 0.2018, 0.5553], ["O", "2a", 0.2629, 0.7151, 0.6438], ["S", "2a", 0.2046, 0.1693, 0.8225], ["S", "2a", 0.3538, 0.2556, 0.1675]], "relaxed_in": "r²SCAN", "starting_structure": "a calculated one from the Open Quantum Materials Database"}, "ground_state": {"method": "r²SCAN", "program": "dft", "energy_above_hull_meV_per_atom": 49, "magnetic_order": "none"}, "notes_on_the_results": {"notes": ["The remaining notes are on the crystal's structure and ground state.", "The crystal's relaxation moved far from the starting structure."]}, "run_times": {"this_property": ["r²SCAN single point with band energies, 6 runs (16 atoms, 36 k-points): from 14 s (bands at 46 k-points) to 51 s (bands at 320 k-points) on 16 vCPUs (AMD EPYC), summing to 3.3 min.", "r²SCAN single point with band energies (16 atoms, 36 k-points, bands at 1 k-point): 13 s on 4 vCPUs (AMD EPYC).", "BoltzTraP2, band interpolation and Boltzmann transport (16 atoms, 6 bands, 612 irreducible k-points): 18 s on 4 vCPUs (AMD EPYC).", "Together these used 55 vCPU-minutes."]}}